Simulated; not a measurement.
{"formula": "Na3NiMn3S8", "space_group": "R-3m", "property": "magnetic ground state among collinear orders", "method": {"name": "r²SCAN", "program": "dft", "known_error": "On metals of V to Ni other than oxides and halides in our tests, it told rightly whether a magnet has a net moment or is an antiferromagnet in 82 of 96, made strong magnets' net moments 14% too large on average, and gave moments to 13 of 22 that have no magnetic order. Its competing phases and elements may have used any of our builds. Put on one zero, their energies agreed within 0.13 meV per atom in nine of ten, but about one magnetic run in fifty ended in another state."}, "notes": ["The moments are spins alone, and a site's is that within a sphere whose radius is about 0.4 of its atom's shortest bond.", "A label such as S2 counts that element's sites, in the structure's order.", "The polarisation is averaged over about 0.1 eV.", "Moments that are too large can reverse the polarisation's sign, as they do in iron.", "In our tests r²SCAN made most magnetic metals' net moments too large, a few by over half. A weak moment can be several times too large, and even a large one may not be real.", "Without a U, r²SCAN can turn an insulating sulfide or selenide with moments into a metal, as r²SCAN did GaV₄S₈ in our tests, though most such metals had no gap in HSE06 either."], "caution": "Some of these results are doubtful; see the notes after them.", "values": {"magnetic_order": "ferrimagnetic", "kind_of_order_is_decided_in_this_method": false, "net_moment_μB_per_formula_unit": 2.68, "magnetisation_T": 0.11, "site_moments_μB": {"Ni": -0.78, "Mn": [3.45, -3.45], "S2": -0.04}, "spin_polarisation_at_fermi_level_percent": 10, "list_of_orders": [{"order": "parallel spins on Mn with Ni opposed (1.0 μB on Ni)", "energy_meV_per_magnetic_atom": 0}, {"order": "spins opposed in none of the Mn–Mn pairs at 3.49 Å, none at 6.05 Å and all at 6.92 Å (1.0 μB on Ni)", "energy_meV_per_magnetic_atom": 5.4}, {"order": "the ground state's order (spins opposed in 2/3 of the Mn–Mn pairs at 3.49 Å, 2/3 at 6.05 Å and 2/3 at 6.92 Å)", "energy_meV_per_magnetic_atom": 16.5}, {"order": "spins opposed in none of the Mn–Mn pairs at 3.49 Å, none at 6.05 Å and half at 6.92 Å (1.0 μB on Ni)", "energy_meV_per_magnetic_atom": 43}]}, "structure": {"cell": {"a": 6.997, "c": 19.874}, "sites": [["Na", "9d", 0.5, 0, 0.5], ["Ni", "3a", 0, 0, 0], ["Mn", "9e", 0.5, 0, 0], ["S", "6c", 0, 0, 0.265], ["S", "18h", 0.1696, 0.8304, 0.6025]], "relaxed_in": "r²SCAN", "starting_structure": "a calculated one from the Alexandria database"}, "ground_state": {"method": "r²SCAN", "program": "dft", "energy_above_hull_meV_per_atom": 60}, "notes_on_the_results": {"notes": ["By their coarse meshes of k-points, the list's energies can be several meV off.", "The magnetic order is undecided, since the lowest states are too close to rank with confidence. One of them has a net moment of 9.4 μB per formula unit, and the values are for another. Spins are opposed in 2/3 of the Mn–Mn pairs at 3.50 Å and in 2/3 of the Mn–Ni pairs at 3.50 Å.", "This is the lowest state found from ten collinear starts. The list's distances and energies, per Ni or Mn atom, are from rougher runs with fewer k-points, on the structure relaxed from parallel spins. With the two compared states relaxed and with the full k-points, this state lies 2.6 meV per Ni or Mn atom below the state whose large Mn spins are parallel. The list leaves out further states, from +31 up.", "In its magnetic order, a distortion strains the crystal by up to 1.4% and shifts atoms by up to 0.06 Å, which is averaged out in the structure that is given. Before that averaging, 1/3 of Mn has 6 S (2 at 2.35 and 4 at 2.45 Å) and 2/3 has 6 S (2 at 2.35, 2 at 2.42 and 2 at 2.47 Å); Ni has 6 S (2 at 2.29 and 4 at 2.39 Å)."]}}